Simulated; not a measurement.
{"series": "Ions by the loss of OH from Al(OH)X, in the gas", "what_changes": "the ligand X", "about": "These values are gathered from the members' own records, and the series may have further members that aren't given here. A pair of members is compared in the methods that have both. The methods disagree on it if two put it in opposite orders, each by more than any stated margin, and it's otherwise too close to tell if one is within that margin. Signs are counted likewise. A percentage is null where the mean size is within the margin. Agreement between methods doesn't show that they're right.", "quantities": [{"quantity": "the threshold at 0 K of dissociative attachment, with the electron on what is lost, in eV", "methods_and_checks": ["A threshold is the least energy that an electron has to bring for the parts at rest, with no barrier or resonance calculated, and a negative one means that the step gives out energy. Single points in PySCF, in a triple-zeta basis with diffuse functions (quadruple zeta for CCSD(T)), on ωB97X-D3(BJ) structures, with a shared spin–orbit shift and, unless the value is vertical, zero-point energy. A member may never have been made. Each ion has the lowest form that any start reached. Other isomers weren't searched for, and may lie lower. Thresholds of attachment aren't checked against measurements."], "members": [{"member": "e⁻ + AlH(OH) → AlH + OH⁻ (X = H)", "ωB97M-V": 2.16, "PBE0-D3(BJ)": 2.45, "r²SCAN-D4": 2.64, "B2GP-PLYP-D3(BJ)": 2.33, "CCSD(T)": 2.24}, {"member": "e⁻ + AlMe(OH) → AlMe + OH⁻ (X = Me)", "ωB97M-V": 2.12, "PBE0-D3(BJ)": 2.39, "r²SCAN-D4": 2.57, "B2GP-PLYP-D3(BJ)": 2.26, "CCSD(T)": 2.17}, {"member": "e⁻ + AlF(OH) → AlF + OH⁻ (X = F)", "ωB97M-V": 1.38, "PBE0-D3(BJ)": 1.72, "r²SCAN-D4": 1.9, "B2GP-PLYP-D3(BJ)": 1.59, "CCSD(T)": 1.51}, {"member": "e⁻ + AlCl(OH) → AlCl + OH⁻ (X = Cl)", "ωB97M-V": 1.5, "PBE0-D3(BJ)": 1.82, "r²SCAN-D4": 2.01, "B2GP-PLYP-D3(BJ)": 1.68, "CCSD(T)": 1.62}, {"member": "e⁻ + Al(OH)2 → Al(OH) + OH⁻ (X = OH, hydroxo)", "ωB97M-V": 1.46, "PBE0-D3(BJ)": 1.78, "r²SCAN-D4": 1.96, "B2GP-PLYP-D3(BJ)": 1.65, "CCSD(T)": 1.58}], "agreement": {"margin": 0.05, "all methods": {"on_each_member's_sign": {"agree": 5, "disagree": 0}, "on_each_pair's_order": {"agree": 8, "disagree": 0, "too_close_to_tell": 2}}, "PBE0-D3(BJ) against ωB97M-V": {"on_each_member's_sign": {"agree": 5, "disagree": 0}, "on_each_pair's_order": {"agree": 8, "disagree": 0, "too_close_to_tell": 2}, "mean_difference": 0.308, "mean_absolute_difference_as_percent_of_the_mean_size": 17.9, "mean_absolute_difference_in_changes_between_members_as_percent_of_their_mean_size": 7.7}, "r²SCAN-D4 against ωB97M-V": {"on_each_member's_sign": {"agree": 5, "disagree": 0}, "on_each_pair's_order": {"agree": 8, "disagree": 0, "too_close_to_tell": 2}, "mean_difference": 0.492, "mean_absolute_difference_as_percent_of_the_mean_size": 28.5, "mean_absolute_difference_in_changes_between_members_as_percent_of_their_mean_size": 7.7}, "B2GP-PLYP-D3(BJ) against ωB97M-V": {"on_each_member's_sign": {"agree": 5, "disagree": 0}, "on_each_pair's_order": {"agree": 8, "disagree": 0, "too_close_to_tell": 2}, "mean_difference": 0.178, "mean_absolute_difference_as_percent_of_the_mean_size": 10.3, "mean_absolute_difference_in_changes_between_members_as_percent_of_their_mean_size": 7.2}, "CCSD(T) against ωB97M-V": {"on_each_member's_sign": {"agree": 5, "disagree": 0}, "on_each_pair's_order": {"agree": 8, "disagree": 0, "too_close_to_tell": 2}, "mean_difference": 0.1, "mean_absolute_difference_as_percent_of_the_mean_size": 5.8, "mean_absolute_difference_in_changes_between_members_as_percent_of_their_mean_size": 9.0}}}, {"quantity": "the threshold at 0 K of dissociative ionisation, in eV", "methods_and_checks": ["A threshold is the least energy that an electron has to bring for the parts at rest, with no barrier or resonance calculated, and a negative one means that the step gives out energy. Single points in PySCF, in a triple-zeta basis with diffuse functions (quadruple zeta for CCSD(T)), on ωB97X-D3(BJ) structures, with a shared spin–orbit shift and, unless the value is vertical, zero-point energy. A member may never have been made. Each ion has the lowest form that any start reached. Other isomers weren't searched for, and may lie lower. The check that follows covers only the members that are marked as within it. On 16 measured thresholds of dissociative ionisation (of halomethanes, three hydrides and three carbonyls), ωB97M-V is off by a mean of 0.25 eV (2.1%), which passes the limit of 3% that was set beforehand, as do its trends."], "members": [{"member": "e⁻ + AlH(OH) → AlH⁺ + OH + 2 e⁻ (X = H)", "ωB97M-V": 12.07, "PBE0-D3(BJ)": 12.16, "r²SCAN-D4": 12.27, "B2GP-PLYP-D3(BJ)": 12.17, "CCSD(T)": 12.3}, {"member": "e⁻ + AlMe(OH) → AlMe⁺ + OH + 2 e⁻ (X = Me)", "ωB97M-V": 11.56, "PBE0-D3(BJ)": 11.62, "r²SCAN-D4": 11.74, "B2GP-PLYP-D3(BJ)": 11.68, "CCSD(T)": 11.8}, {"member": "e⁻ + AlF(OH) → AlF⁺ + OH + 2 e⁻ (X = F)", "ωB97M-V": 12.84, "PBE0-D3(BJ)": 12.88, "r²SCAN-D4": 12.92, "B2GP-PLYP-D3(BJ)": 12.89, "CCSD(T)": 12.96}, {"member": "e⁻ + AlCl(OH) → AlCl⁺ + OH + 2 e⁻ (X = Cl)", "ωB97M-V": 12.49, "PBE0-D3(BJ)": 12.53, "r²SCAN-D4": 12.6, "B2GP-PLYP-D3(BJ)": 12.56, "CCSD(T)": 12.65}, {"member": "e⁻ + Al(OH)2 → Al(OH)⁺ + OH + 2 e⁻ (X = OH, hydroxo)", "ωB97M-V": 12.23, "PBE0-D3(BJ)": 12.25, "r²SCAN-D4": 12.29, "B2GP-PLYP-D3(BJ)": 12.25, "CCSD(T)": 12.33}], "agreement": {"margin": 0.05, "all methods": {"on_each_member's_sign": {"agree": 5, "disagree": 0}, "on_each_pair's_order": {"agree": 9, "disagree": 0, "too_close_to_tell": 1}}, "PBE0-D3(BJ) against ωB97M-V": {"on_each_member's_sign": {"agree": 5, "disagree": 0}, "on_each_pair's_order": {"agree": 10, "disagree": 0}, "mean_difference": 0.05, "mean_absolute_difference_as_percent_of_the_mean_size": 0.4, "mean_absolute_difference_in_changes_between_members_as_percent_of_their_mean_size": 5.4}, "r²SCAN-D4 against ωB97M-V": {"on_each_member's_sign": {"agree": 5, "disagree": 0}, "on_each_pair's_order": {"agree": 9, "disagree": 0, "too_close_to_tell": 1}, "mean_difference": 0.126, "mean_absolute_difference_as_percent_of_the_mean_size": 1.0, "mean_absolute_difference_in_changes_between_members_as_percent_of_their_mean_size": 12.8}, "B2GP-PLYP-D3(BJ) against ωB97M-V": {"on_each_member's_sign": {"agree": 5, "disagree": 0}, "on_each_pair's_order": {"agree": 10, "disagree": 0}, "mean_difference": 0.072, "mean_absolute_difference_as_percent_of_the_mean_size": 0.6, "mean_absolute_difference_in_changes_between_members_as_percent_of_their_mean_size": 8.4}, "CCSD(T) against ωB97M-V": {"on_each_member's_sign": {"agree": 5, "disagree": 0}, "on_each_pair's_order": {"agree": 9, "disagree": 0, "too_close_to_tell": 1}, "mean_difference": 0.17, "mean_absolute_difference_as_percent_of_the_mean_size": 1.4, "mean_absolute_difference_in_changes_between_members_as_percent_of_their_mean_size": 13.1}}}, {"quantity": "the threshold at 0 K of dissociative attachment, with the electron on what remains, in eV", "methods_and_checks": ["A threshold is the least energy that an electron has to bring for the parts at rest, with no barrier or resonance calculated, and a negative one means that the step gives out energy. Single points in PySCF, in a triple-zeta basis with diffuse functions (quadruple zeta for CCSD(T)), on ωB97X-D3(BJ) structures, with a shared spin–orbit shift and, unless the value is vertical, zero-point energy. A member may never have been made. Each ion has the lowest form that any start reached. Other isomers weren't searched for, and may lie lower. Thresholds of attachment aren't checked against measurements."], "members": [{"member": "e⁻ + AlH(OH) → AlH⁻ + OH (X = H)", "ωB97M-V": 3.81, "PBE0-D3(BJ)": 3.7, "r²SCAN-D4": 3.83, "B2GP-PLYP-D3(BJ)": 3.95, "CCSD(T)": 3.81}, {"member": "e⁻ + AlCl(OH) → AlCl⁻ + OH (X = Cl)", "ωB97M-V": 3.2, "PBE0-D3(BJ)": 3.12, "r²SCAN-D4": 3.3, "B2GP-PLYP-D3(BJ)": 3.33, "CCSD(T)": 3.26}], "agreement": {"margin": 0.05, "all methods": {"on_each_member's_sign": {"agree": 2, "disagree": 0}, "on_each_pair's_order": {"agree": 1, "disagree": 0}}, "PBE0-D3(BJ) against ωB97M-V": {"on_each_member's_sign": {"agree": 2, "disagree": 0}, "on_each_pair's_order": {"agree": 1, "disagree": 0}, "mean_difference": -0.095, "mean_absolute_difference_as_percent_of_the_mean_size": 2.7, "mean_absolute_difference_in_changes_between_members_as_percent_of_their_mean_size": 4.9}, "r²SCAN-D4 against ωB97M-V": {"on_each_member's_sign": {"agree": 2, "disagree": 0}, "on_each_pair's_order": {"agree": 1, "disagree": 0}, "mean_difference": 0.06, "mean_absolute_difference_as_percent_of_the_mean_size": 1.7, "mean_absolute_difference_in_changes_between_members_as_percent_of_their_mean_size": 13.1}, "B2GP-PLYP-D3(BJ) against ωB97M-V": {"on_each_member's_sign": {"agree": 2, "disagree": 0}, "on_each_pair's_order": {"agree": 1, "disagree": 0}, "mean_difference": 0.135, "mean_absolute_difference_as_percent_of_the_mean_size": 3.9, "mean_absolute_difference_in_changes_between_members_as_percent_of_their_mean_size": 1.6}, "CCSD(T) against ωB97M-V": {"on_each_member's_sign": {"agree": 2, "disagree": 0}, "on_each_pair's_order": {"agree": 1, "disagree": 0}, "mean_difference": 0.03, "mean_absolute_difference_as_percent_of_the_mean_size": 0.9, "mean_absolute_difference_in_changes_between_members_as_percent_of_their_mean_size": 9.8}}}]}